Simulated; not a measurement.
{"formula": "CeMg3", "space_group": "Fm-3m", "property": "Raman spectrum", "method": {"name": "harmonic modes at Γ, from force constants by displacements in r²SCAN", "program": "The DFT code, with our own scripts for the modes and their symmetries", "known_error": "In our tests on 8 metals, half of 23 measured Raman lines were met within 2.1%, but three were 13 to 15% off."}, "notes": ["The lines' areas aren't calculated.", "The magnetic order has less symmetry than the atoms, and the modes are averaged over its domains, so any splitting that it causes is left out.", "Scattering by magnons is left out.", "The k-points can move a metal's low modes far: in our tests a denser mesh raised one by half in one metal, and made a large imaginary one real in another.", "The remaining notes are on the crystal's structure and ground state.", "r²SCAN leaves the 4f electron of trivalent Ce at the Fermi level, which can make an insulator a metal. A partly filled 4f shell has several states in r²SCAN, and a calculation can end in one that is up to 0.1 eV per atom above the lowest.", "r²SCAN can give a metal moments that are too large, or that the real one lacks, and can choose the wrong order."], "caution": "Some of these results are doubtful; see the notes after them.", "values": {"lines_allowed_by_symmetry": 1, "strongest_line_cm-1": 194, "strongest_line_percent_of_area": null, "strongest_line_efficiency_1e-9_per_cm_per_sr": null, "total_efficiency_1e-9_per_cm_per_sr": null, "lines": [{"frequency_cm-1": 194, "symmetry": "T2g", "kinetic_energy_and_motion": "Mg 100%"}], "optical_modes_by_where_symmetry_allows_them": {"Raman": "T2g", "infrared": "2T1u"}}, "structure": {"cell": {"a": 7.428}, "sites": [["Ce", "4a", 0, 0, 0], ["Mg", "4b", 0.5, 0.5, 0.5], ["Mg", "8c", 0.25, 0.25, 0.25]], "relaxed_in": "r²SCAN", "starting_structure": "a measured one from the Crystallography Open Database"}, "ground_state": {"method": "r²SCAN", "program": "dft", "energy_above_hull_meV_per_atom": 0, "magnetic_order": "antiferromagnetic", "kind_of_order_is_decided_in_this_method": false}, "notes_on_the_results": {"notes": ["In r²SCAN the crystal has no gap, so any laser would be in resonance.", "Its harmonic spectrum, by frozen waves, isn't settled, since shifts of the atoms by about 0.003 Å changed the energy or the moments by more than harmonic forces allow. So its stability isn't known, and the same may have spoilt the numbers here.", "The remaining notes are on the crystal's structure and ground state.", "Learned potentials relaxed some other structures of this formula and put them higher, and DFT didn't calculate them, so one may still be lower.", "The magnetic order is undecided, since the states that were compared may fill their orbitals differently."]}, "run_times": {"this_property": ["r²SCAN finite-difference Γ-point phonons with their ground state (8 atoms, 490 k-points, spin-polarised): 5.8 min on 16 vCPUs (Intel Xeon)."]}}